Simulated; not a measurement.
{"formula": "Ag2Sc2ZrS6", "space_group": "P-31m", "property": "lattice thermal conductivity", "of": {"temperature_K": 300}, "method": {"name": "the phonons' Boltzmann equation with three-phonon, four-phonon and isotope scattering, and wave-like tunnelling between branches, on forces from r²SCAN", "program": "The DFT code, phono3py 4.13 and FourPhonon 1.3, with our own scripts for the force constants", "known_error": "In our test of r²SCAN near 300 K on 7 crystals with such strongly damped phonons, it was typically a factor of 1.4 from the measured value, and mostly too low."}, "notes": ["The crystal is taken as perfectly ordered, and any mixing of its elements on one kind of site, as in a solid solution, would usually lower the conductivity, and greatly if their masses differ widely.", "The conductivity is a mean over directions, for the perfect lattice as it is at 0 K, whether or not that survives to this temperature.", "The force constants were fitted to the forces in 92 randomly displaced supercells, with Born charges found by perturbation theory with r²SCAN.", "The strongest bonds set the cubic forces' share, which says little of a loosely held atom.", "The carriers' medians are weighted by the heat that each mode carries, and that of the free path needn't be the product of the other two. These medians follow whichever modes still carry the heat, so more scattering can raise them.", "The carriers' speed along a direction is only its part that way, and the figures that name no direction are of the mean.", "Branches are counted from the lowest at each wavevector.", "The phonons' mesh has 891 wavevectors, and a listed mode's share of the heat is that of all its equivalent wavevectors together. The modes nearest Γ also stand for the longer waves that the mesh misses, so their shares, and those of the lowest frequencies, depend on the mesh. The four-phonon rates are sampled at random, so the lifetime and share of a mode that is scattered mostly that way can be far off.", "Tunnelling between branches is in the conductivity, and is left out of the shares of the heat and of the medians.", "Wavevectors q are in the reciprocal axes of the conventional cell.", "The remaining notes are on the crystal's structure and ground state.", "r²SCAN puts Cu's and Ag's filled d levels too high, so such a compound's gap is typically 0.6 to 1.1 eV too narrow, and can close."], "caution": "Some of these results are doubtful; see the notes after them.", "structure": {"cell": {"a": 6.403, "c": 6.392}, "sites": [["Ag", "2c", "1/3", "2/3", 0], ["Sc", "2d", "1/3", "2/3", 0.5], ["Zr", "1b", 0, 0, 0.5], ["S", "6k", 0.3311, 0, 0.2726]], "relaxed_in": "r²SCAN", "starting_structure": "a calculated one from the Alexandria database"}, "values": {"conductivity_W_per_m_K": 0.94, "conductivity_by_axis_W_per_m_K": {"a": 1.1, "b": 1.1, "c": 0.56}, "isotopically_pure_conductivity_W_per_m_K": 0.95, "conductivity_in_100_nm_grains_W_per_m_K": 0.9, "conductivity_by_axis_within_one_100_nm_grain_W_per_m_K": {"a": 1.1, "b": 1.1, "c": 0.5}, "frequency_below_which_heat_is_carried_in_100_nm_grains_cm-1": {"50%": 148, "90%": 292}, "percent_of_heat_by_the_lowest_three_branches_in_100_nm_grains": 16, "lattice_thermal_diffusivity_mm2_per_s": 0.51, "isochoric_heat_capacity_MJ_per_m3_K": 1.85, "heat_carriers": {"median_free_path_nm": 2.1, "median_speed_km_per_s": 2.2, "median_lifetime_ps": 0.89, "percent_of_heat_capacity_that_carries_half_the_heat": 4.6}, "heat_carriers_along_the_best_direction": {"median_speed_km_per_s": 1.8, "median_lifetime_ps": 0.87, "percent_of_heat_capacity_that_carries_half_the_heat": 3.2}, "heat_carriers_along_the_worst_direction": {"median_speed_km_per_s": 2.2, "median_lifetime_ps": 1.1, "percent_of_heat_capacity_that_carries_half_the_heat": 0.23}, "frequency_below_which_heat_is_carried_cm-1": {"50%": 139, "90%": 291}, "percent_of_heat_by_frequency_cm-1": {"0 to 50": 22, "50 to 100": 16, "100 to 150": 17, "150 to 200": 19, "200 to 250": 5, "250 to 300": 12, "300 to 350": 7, "over 350": 1}, "percent_of_heat_by_branch": {"1": 4, "2": 10, "3": 6, "4": 1, "5": 5, "6": 3, "7 to 33": 70}, "modes_that_carry_the_most_heat": [{"branch": 2, "at": "q = (1/9, 0, 0)", "equivalent_wavevectors": 6, "frequency_cm-1": 20, "speed_km_per_s": 2.4, "lifetime_ps": 22, "percent_of_heat": 4.7}, {"branch": 3, "at": "q = (0, 0, 1/11)", "equivalent_wavevectors": 2, "frequency_cm-1": 22, "speed_km_per_s": 4.6, "lifetime_ps": 21, "percent_of_heat": 3.8}, {"branch": 2, "at": "q = (1/9, 0, 1/11)", "equivalent_wavevectors": 12, "frequency_cm-1": 21, "speed_km_per_s": 2.4, "lifetime_ps": 10, "percent_of_heat": 3.7}, {"branch": 30, "at": "q = (1/9, 0, 1/11)", "equivalent_wavevectors": 12, "frequency_cm-1": 289, "speed_km_per_s": 10.0, "lifetime_ps": 0.68, "percent_of_heat": 2.4}, {"branch": 1, "at": "q = (1/9, 0, 1/11)", "equivalent_wavevectors": 12, "frequency_cm-1": 20, "speed_km_per_s": 2.2, "lifetime_ps": 4.8, "percent_of_heat": 1.4}, {"branch": 10, "at": "q = (2/9, 1/9, 2/11)", "equivalent_wavevectors": 12, "frequency_cm-1": 114, "speed_km_per_s": 4.1, "lifetime_ps": 0.99, "percent_of_heat": 0.7}, {"branch": 10, "at": "q = (2/9, 1/9, 1/11)", "equivalent_wavevectors": 12, "frequency_cm-1": 113, "speed_km_per_s": 3.7, "lifetime_ps": 1.2, "percent_of_heat": 0.7}, {"branch": 1, "at": "q = (1/9, 0, 2/11)", "equivalent_wavevectors": 12, "frequency_cm-1": 23, "speed_km_per_s": 2.1, "lifetime_ps": 3.1, "percent_of_heat": 0.7}], "heat_capacity_weighted_anharmonic_linewidth_percent_of_frequency": 7.1, "that_linewidth_without_four_phonon_scattering_percent": 4.5, "cubic_forces_at_classical_thermal_displacements_percent_of_harmonic": 20, "four_phonon_percent_of_heat_carrying_phonons_scattering": 25, "tunnelling_percent_of_conductivity": 31}, "ground_state": {"method": "r²SCAN", "program": "dft", "energy_above_hull_meV_per_atom": 19, "magnetic_order": "none"}, "notes_on_the_results": {"notes": ["The conductivity would be 32% higher without four-phonon scattering, and unchanged in the relaxation-time approximation.", "Our own correction for the longest sound waves, which phono3py's mesh samples poorly, gives 4% of the conductivity.", "The grains' walls are taken to scatter every phonon. The conductivity in grains includes 0.29 W/(m K) of tunnelling, which was calculated again with the walls' scattering added to the modes' widths. The values by axis within one grain include tunnelling.", "Tunnelling isn't calculated again for the mean values without four-phonon scattering and with one isotope of each element, but is held at 0.29 W/(m K).", "By the fitted force constants, the lowest optical mode at Γ is 46 cm⁻¹, moving the atoms mostly perpendicular to c, with 63% of its kinetic energy on Ag, 18% on S and 12% on Sc; and the lowest mode of the waves that double the cell, at A, is 27 cm⁻¹, moving the atoms mostly perpendicular to c, with 35% of its kinetic energy on S, 23% on Ag, 22% on Zr and 20% on Sc. Under 40 cm⁻¹ the fit can be off by tens of cm⁻¹, and can hide a weak instability. A mode can be low because its atoms are heavy, so these shares needn't show which atom is held most loosely.", "At 300 K its phonons are strongly damped. Heat then also shifts their frequencies, which is left out, and can change the value by a third or more.", "A separate calculation of its harmonic spectrum, by frozen waves, found no imaginary mode at its own wavevectors."]}, "run_times": {"this_property": ["Drawing of randomly displaced supercells: 1 s on 4 vCPUs (Intel Xeon).", "r²SCAN single point, 68 runs: from 8 s (44 atoms, 2×2×2 k-mesh) to 22 s (55 atoms, 12 k-points) on 16 vCPUs (AMD EPYC), summing to 14 min.", "r²SCAN single point, 28 runs: from 16 s (33 atoms, 9 k-points) to 27 s (33 atoms, 12 k-points) on 4 vCPUs (AMD EPYC), summing to 9.5 min.", "r²SCAN DFPT permittivity and Born charges with their ground state (11 atoms, 5×5×5 k-mesh, further k-points of its own for the field's response): 23 s on 16 vCPUs (AMD EPYC).", "phono3py and FourPhonon, phonon Boltzmann transport with three-phonon scattering and randomly sampled four-phonon processes, after a fit of force constants to given forces (11 atoms, 891 three-phonon q-points): 7.7 min on 16 vCPUs (AMD EPYC).", "Together these used 6.5 vCPU-hours."]}}